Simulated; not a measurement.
{"formula": "CsLaTeCl2", "space_group": "Cmcm", "property": "relaxed structure and formation energy", "method": {"name": "r²SCAN+rVV10", "program": "dft"}, "notes": ["A learned potential took the relaxation's first steps, and DFT finished it. No distortion of lower symmetry was looked for, except any that an order of spins or orbitals brings, so the crystal may be unstable against one.", "The values with spin–orbit coupling rest on a further run, with no atom moved. All the others leave it out.", "The hull is built from a list of measured and predicted phases of these elements, in the same method. Most of those were relaxed by a learned potential and then loosely by DFT, which in a few left the potential's cell as it was.", "The formation energy is relative to bcc Cs, double hcp La, trigonal Te and Cl₂ molecules.", "Our list of phases has no other structure of this formula, so none was compared.", "The gap in r²SCAN+rVV10 is typically 20 to 30% too narrow, by our tests.", "With spin–orbit coupling a gap in r²SCAN+rVV10 is usually too narrow, so it needn't be nearer the real one than the gap without."], "values": {"formation_energy_eV_per_atom": -2.276, "energy_above_hull_meV_per_atom": 80, "cohesive_energy_eV_per_atom": 4.3, "band_gap_eV": 1.54, "gap_is_direct": false, "least_direct_gap_eV": 1.6, "density_g_per_cm3": 4.03, "volume_Å3_per_atom": 38.75, "magnetic_order": "none", "formation_energy_with_spin_orbit_eV_per_atom": -2.274, "band_gap_with_spin_orbit_eV": 1.34, "least_direct_gap_with_spin_orbit_eV": 1.34, "dimensions_of_bonding": 3, "is_polar": false, "nearest_neighbours_Å": {"La–Cl": 2.74, "La–Te": 3.26, "Cs–Cl": 3.4}, "neighbours": {"Cs": "6 Cl (2 at 3.40 and 4 at 3.41 Å) and 1 Te at 4.09 Å", "La": "2 Cl at 2.74 Å (180° apart) and 4 Te at 3.26 Å [LaCl₂Te₄ octahedron]", "Te": "4 La at 3.26 Å and 1 Cs at 4.09 Å", "Cl": "1 La at 2.74 Å and 3 Cs (1 at 3.40 and 2 at 3.41 Å)"}, "lowest_mixture_of_other_formulas": [{"formula": "LaTeCl", "space_group": "Pnma", "share_of_atoms": 0.6, "formation_energy_eV_per_atom": -2.367, "structure_is_from": "the Materials Project"}, {"formula": "CsCl", "space_group": "Pm-3m", "share_of_atoms": 0.4, "formation_energy_eV_per_atom": -2.341, "structure_is_from": "the Materials Project"}], "energy_above_that_mixture_meV_per_atom": 80}, "structure": {"cell": {"a": 4.61, "b": 18.206, "c": 9.234}, "sites": [["Cs", "4c", 0, 0.2805, 0.25], ["La", "4a", 0, 0, 0], ["Te", "4c", 0, 0.5051, 0.25], ["Cl", "8f", 0, 0.1505, 0.514]], "relaxed_in": "r²SCAN+rVV10", "before_relaxation": {"source": "a calculated one from the Alexandria database", "space_group": "Cmcm", "cell": {"a": 4.687, "b": 18.722, "c": 9.223}, "sites": [["Cs", "4c", 0, 0.2838, 0.25], ["La", "4a", 0, 0, 0], ["Te", "4c", 0, 0.5024, 0.25], ["Cl", "8f", 0, 0.1471, 0.5092]]}}, "notes_on_the_results": {"notes": ["Through its 4 Te and 2 Cl, La shares edges with 4 La, and corners with 4 La (La–Te–La 177°). That count leaves out Cs.", "No moments survive from a start with parallel spins.", "The band gap is indirect, from a point near k = (0.47, 1, 0) to the zone-boundary point k = (0, 1, 0). The least direct gap lies at Γ. Here k is in the reciprocal axes of the conventional cell."], "on_the_method": {"known_error": "On compounds with a large volume per atom in our tests, it missed measured formation enthalpies by 0.06 eV per atom and volumes by 1.7% on average. Its competing phases and elements may have used any of our builds. Put on one zero, their energies agreed within 0.13 meV per atom in nine of ten, but about one magnetic run in fifty ended in another state."}}, "run_times": {"relaxation_and_ground_state": ["The learned potential PET-MAD, first guess at the structure, which DFT may not use (10 atoms): 10 s on 4 vCPUs (AMD EPYC).", "r²SCAN+rVV10 single point, 2 runs (10 atoms, 24 k-points): 11 s and 43 s (spin-polarised) on 4 vCPUs (Intel Xeon).", "r²SCAN+rVV10 relaxation (10 atoms, 24 k-points, 6 steps): 23 s on 4 vCPUs (Intel Xeon).", "r²SCAN+rVV10 relaxation (10 atoms, 120 k-points, 2 steps): 11 s on 16 vCPUs (Intel Xeon).", "r²SCAN+rVV10 single point with band energies (10 atoms, 24 k-points, bands at 47 k-points): 9 s on 16 vCPUs (Intel Xeon).", "r²SCAN+rVV10 single point with band energies (10 atoms, 24 k-points, bands at 21 k-points): 17 s on 4 vCPUs (Intel Xeon).", "r²SCAN+rVV10+SOC single point with band energies, 2 runs (10 atoms, 24 k-points): 15 s (bands at 12 k-points) and 15 s (with a search for the band edges over many further k-points) on 16 vCPUs (Intel Xeon).", "Together these used 20 vCPU-minutes."]}}